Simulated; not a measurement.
{"formula": "Ca3ScPd4", "space_group": "P4/mmm", "property": "optical response and colour of a metal", "method": {"name": "r²SCAN", "program": "dft", "known_error": "In our tests on 21 metals, its reflectance near 633 nm missed the measured one by 4 percentage points in the median, but by 19 to 28 in copper, TiN and AuAl₂, and in an earlier test by 38 in VN."}, "notes": ["The spectrum is that of independent particles, without local fields or spin–orbit coupling. The free electrons' damping isn't calculated, but taken as 0.1 eV. The transitions between bands are smeared by 0.1 eV, and their lifetimes, which would smooth peaks and dips, are left out.", "A reflectance is a flat surface's at normal incidence, and the colour is that of its mirror reflection in daylight. They and ε are means over polarisations. The film is free-standing and has that mean ε, and the sunlight is AM1.5G. The sphere is far smaller than the wavelength, and a value for a range is a mean over photon energy.", "The lowest plasmon is taken as the first energy at which ε₁ rises through zero with an ε₂ under 2, or under 5 if that zero is sharp. The strongest peak of energy loss can lie far higher. Over 8 eV ε₁ often grazes zero, so the plasmon can be many eV wide, and another zero could have counted. Its energy hasn't been tested against measurement."], "structure": {"cell": {"a": 3.405, "c": 14.192}, "sites": [["Ca", "1a", 0, 0, 0], ["Ca", "2g", 0, 0, 0.2547], ["Sc", "1b", 0, 0, 0.5], ["Pd", "2h", 0.5, 0.5, 0.1281], ["Pd", "2h", 0.5, 0.5, 0.3961]], "relaxed_in": "r²SCAN", "starting_structure": "a calculated one from the Alexandria database"}, "values": {"unscreened_plasma_energy_of_free_electrons_eV": 4.68, "least_unscreened_plasma_energy_over_polarisations_eV": 4.38, "polarisation_of_plasmon_and_onset": "none, as they are those of the mean ε", "lowest_plasmon_eV": 9.96, "interband_onset_eV": null, "reflectance_percent": {"450 nm": 44, "550 nm": 61, "633 nm": 71, "650 nm": 72}, "permittivity_at_633_nm": {"ε1": -9.6, "ε2": 7.8}, "interband_ε2": {"0.5 eV": 47, "0.75 eV": 55, "1 eV": 45, "1.25 eV": 28, "1.5 eV": 14, "2 eV": 7.2, "3 eV": 5.0, "5 eV": 6.7}, "plasmonic_quality_−ε1/ε2_at_633_nm": 1.2, "colour_CIELAB": {"L*": 83, "a*": 3, "b*": 16, "C*": 17}, "sunlight_absorbed_by_an_opaque_piece_percent": 32, "daylight_through_a_10_nm_film_percent": 49, "width_of_hyperbolic_range_eV": 0.0, "absorption_of_a_small_sphere_in_water_um2_per_um3": {"400 to 700 nm": 39, "700 to 1350 nm": 4.0}, "mean_interband_ε2_from_800_to_2500_nm": 39}, "ground_state": {"method": "r²SCAN", "program": "dft", "energy_above_hull_meV_per_atom": 10, "magnetic_order": "none"}, "notes_on_the_results": {"notes": ["The free electrons' plasma energy is 4.68 eV (4.8 across c and 4.4 along c). The mean ε₁ first rises through zero at 3.39 eV, but with an ε₂ of 4.4 that is too damped to count as a plasmon. With such a loss a zero counts only if its width is under a fifth of its energy, and this one's width is 1.99 eV. The lowest zero that is sharp, or has little loss, is the plasmon at 9.96 eV.", "Up to 8 eV, the mean ε₂ of the transitions between bands has local peaks of 59 at 0.8 eV and 6.5 at 5.2 eV. It is already over 1 at 0.3 eV, the lowest energy that is looked at, so no onset is given. A clear window, in which it stays under 1 just above the plasmon, is looked for only where the plasmon lies under 5 eV.", "At 633 nm, by axis, ε is −11 + 6.4i across c and −7.7 + 11i along c. Depending on the polarisation, it reflects 75% across c and 62% along c, a contrast of 13 points.", "Between 0.5 and 5 eV, a small sphere of it in water absorbs with its most prominent peak at 3.08 eV, where its cross-section for each volume is 58 μm² per μm³ and ε is −1.5 + 4.4i for the polarisation that absorbs most. The sphere's plasmon needs ε₁ near −3.5 and a small ε₂.", "From 5.04 eV to 5.27 eV, ε₁ is negative for one polarisation and positive for another, and that is the widest of several such stretches. But to count as hyperbolic it has to be larger in size than ε₂ in both, and no such range is 0.05 eV wide. Within that stretch it comes nearest at 5.12 eV, where ε is 1.0 + 6.1i across c and −0.72 + 6.7i along c."]}, "run_times": {"this_property": ["r²SCAN single point with independent-particle optics (8 atoms, 507 k-points, 88 empty bands): 33 min on 4 vCPUs (AMD EPYC)."]}}